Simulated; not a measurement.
{"material": "amorphous La₆₄Ti₃₆ oxide", "nominal_atomic_percent": {"La": 23.88, "O": 62.69, "Ti": 13.43}, "how_its_cells_were_made": "The learned potential PET-MAD-S 1.6 cooled 6 melts of about 100 atoms (starting temperature 3500 to 4200 K) at 76 to 250 K/ps, with its pressure corrected to DFT's, to 45% of their starting temperature, and then to 300 K in a few ps. VASP, in r²SCAN+rVV10 without spin, then relaxed each glass's atoms and volume at 0 K. Springs kept the hot anions from pairing. So fast a quench leaves more disorder than a real glass has, and the composition may really crystallise or unmix.", "cell": "Number 1 of 6. One cell's values scatter about the glass's.", "atoms_in_the_cell": {"La": 24, "O": 62, "Ti": 13}, "structure": {"method": "A learned potential's quench, last relaxed in r²SCAN+rVV10 by our DFT code.", "cubic_cell_side_angstrom": 11.536, "positions_angstrom": {"La": [[6.62, 8.35, 11.03], [8.1, 10.48, 2.8], [4.09, 2.09, 9.07], [4.39, 3.27, 5.62], [9.92, 10.56, 10.74], [8.63, 9.46, 7.08], [1.66, 0.58, 6.74], [2.95, 10.79, 11.12], [9.48, 1.9, 5.46], [9.42, 6.51, 9.27], [3.78, 5.56, 2.42], [1.32, 3.19, 3.94], [3.73, 11.32, 3.62], [4.26, 9.7, 8.04], [0.73, 8.29, 8.35], [7.17, 5.94, 4.58], [6.39, 2.48, 2.83], [2.89, 5.85, 10.05], [9.46, 2.12, 1.5], [0.73, 4.13, 7.52], [2.95, 7.1, 5.8], [0.37, 10.34, 2.21], [6.42, 4.64, 11.03], [9.48, 7.11, 1.58]], "O": [[7.48, 5.09, 8.76], [2.28, 9.15, 6.91], [2.46, 8.46, 10.04], [2.75, 1.63, 4.83], [3.01, 0.01, 8.73], [4.52, 10.52, 5.77], [0.06, 7.04, 10.48], [7.26, 0.76, 0.95], [8.58, 2.5, 8.12], [10.5, 1.8, 10.78], [4.84, 7.54, 7.17], [7.19, 7.99, 8.59], [0.7, 1.72, 8.69], [10.4, 4.22, 9.31], [9.93, 8.87, 8.99], [10.23, 9.79, 4.05], [8.09, 6.46, 11.28], [1.45, 4.01, 9.83], [1.34, 10.61, 4.5], [2.59, 10.47, 1.79], [4.61, 1.12, 11.34], [8.23, 4.15, 2.92], [11.14, 4.82, 5.12], [7.17, 10.03, 5.13], [6.04, 5.24, 6.67], [2.75, 4.95, 4.62], [5.66, 10.0, 2.44], [2.13, 1.66, 11.27], [4.17, 1.67, 2.28], [10.62, 2.72, 3.43], [0.17, 2.18, 5.99], [2.87, 2.97, 7.31], [8.3, 4.0, 5.8], [0.31, 7.74, 5.43], [10.65, 4.97, 1.88], [9.51, 6.36, 3.93], [6.04, 2.6, 7.33], [7.42, 7.84, 2.94], [5.32, 7.21, 1.2], [2.37, 6.75, 0.67], [8.41, 3.42, 11.24], [5.44, 10.32, 10.53], [5.53, 4.42, 3.92], [4.66, 7.34, 3.94], [10.07, 11.46, 1.43], [5.16, 3.87, 1.31], [5.68, 1.2, 4.71], [5.82, 11.51, 7.76], [4.12, 3.83, 10.59], [8.36, 1.15, 3.52], [8.83, 7.23, 6.3], [6.47, 1.92, 9.82], [11.04, 10.33, 6.78], [10.96, 6.23, 7.47], [2.45, 3.69, 1.75], [8.07, 0.36, 6.68], [0.62, 9.93, 11.28], [2.15, 6.2, 7.8], [8.54, 9.22, 0.55], [5.28, 6.43, 9.73], [0.03, 8.13, 1.6], [7.96, 11.38, 9.56]], "Ti": [[3.68, 2.7, 0.84], [5.67, 8.22, 2.68], [6.16, 11.36, 5.82], [9.97, 4.59, 3.43], [1.11, 7.95, 0.06], [10.47, 6.5, 5.7], [9.36, 2.93, 9.8], [0.04, 9.6, 5.23], [0.79, 2.41, 10.28], [7.3, 0.99, 8.3], [6.08, 6.61, 8.11], [7.3, 3.93, 7.3], [6.27, 0.45, 11.01]]}}, "density": {"method": "The volume that VASP's r²SCAN+rVV10 gave after the learned potential's quench.", "known_error": "It was 4% from the measured density (root mean square) in 45 oxide glasses and dense films.", "g_per_cm3": 5.35}, "thermal_conductivity": {"method": "Calculated by the harmonic theory of Allen and Feldman, in r²SCAN+rVV10 without spin, by our plane-wave PAW DFT code. That relaxed the cell's atoms again at its volume, to 0.003 eV/Å, and found its force constants by perturbation theory, at 500 eV and Γ. They were interpolated to 4×4×4 wavevectors, with the long-ranged forces of the Born charges. A mode's diffusivity sums its couplings to the others by the heat flux, and we gave that sum's delta function a Gaussian's standard deviation of 0.93 meV, which is four spacings of the lower half of the modes. The modes have Bose–Einstein statistics, and the structure is frozen at every temperature. Anharmonicity, the long free paths of sound waves, any electrons' heat and a film's interfaces are left out.", "known_error": "It usually reads low, and it failed its check on films. For about 55 bulk oxide glasses at room temperature, it gave a median 0.8 of the measured value, and 0.65 to 1.1 for eight in ten. About a quarter of those were measured as diffusivities, which we multiplied by our own heat capacities. For 19 oxide and nitride films the median was 0.8 too, but that range was 0.5 to 1.6, and it predicted the changes between one laboratory's films no better than assuming none. In–Zn and In–Ga–Zn oxides read 0.45 to 0.75, and no oxide of Hf or Zr could be checked. Other temperatures are nearly unchecked, and the cold values can be much lower still, as Si₃N₄'s was at 100 K.", "at_300_k_w_per_m_k": 0.729, "along_x_y_and_z_at_300_k_w_per_m_k": [0.735, 0.715, 0.736], "by_temperature_w_per_m_k": {"100 K": 0.394, "150 K": 0.528, "200 K": 0.62, "250 K": 0.684, "300 K": 0.729, "400 K": 0.783, "500 K": 0.813, "600 K": 0.831}}, "dielectric_response": {"method": "Perturbation theory in r²SCAN+rVV10 by our DFT code, on a shifted 2×2×2 mesh, with the ions' part from the harmonic modes at Γ. One soft mode can dominate that part in a cell.", "known_error": "These weren't themselves checked against measurements. In 356 oxide cells both constants were a median 2% above those of a method in VASP, whose static constant erred by about 25% against measured oxides. That one was 1.6 to 1.8 times too high for five of nine films with much La or Zr, and only 0.4 to 0.6 of the four highest measured constants, those of Nb₂O₅, SrTa₂O₆, LaLuO₃ and a bismuth borate.", "electronic_dielectric_constant": 4.21, "static_dielectric_constant": 21.2, "mean_born_charges_e": {"La": 4.17, "O": -2.47, "Ti": 4.06}}, "notes_on_the_results": {"remarks": ["1 of the 6 melts showed Bragg peaks at first, and ended amorphous only when cooled again, faster."]}, "run_times": ["r²SCAN+rVV10 relaxation, perturbation theory with a field and Allen–Feldman sums in our DFT code (99 atoms): 655 s on 16 vCPUs (AMD EPYC)."]}